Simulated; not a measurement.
{"title": "Co-reactant's ligand exchange, on α-cristobalite SiO₂(101) with 4.9 single silanols per nm²: first Co(iPr-amd)₂ binds at O–H and loses iPr-amd as HiPr-amd; and in this step N₂H₄ replaces the grafted group's iPr-amd with NHNH₂, releasing HiPr-amd", "sort": "co-reactant's ligand exchange", "process": "Steps of this sort occur in a co-reactant's half-cycle of atomic layer deposition. These molecules and this surface are one of many combinations that were calculated for comparison, and need not be a working process.", "equation": "O–Co(iPr-amd)* + N₂H₄ → O–Co(NHNH₂)* + HiPr-amd", "notation": "A star marks what is bound to the surface. The atoms before a grafted atom count the surface's hydrogens that its ligands have taken, and it may be bonded to more. iPr-amd is N,N'-diisopropylacetamidinato.", "surface": "α-cristobalite SiO₂(101) with 4.9 single silanols per nm², carrying the product of O–H* + Co(iPr-amd)₂ → O–Co(iPr-amd)* + HiPr-amd. Its Co atom is bonded to one O and one OH of the face's own", "molecules": ["Co(iPr-amd)₂, bis(N,N'-diisopropylacetamidinato)cobalt", "N₂H₄, hydrazine", "HiPr-amd, N,N'-diisopropylacetamidine"], "series": [{"series": "on α-cristobalite SiO₂(101) with 4.9 single silanols per nm²: first M(iPr-amd)₂ binds at O–H and loses iPr-amd as HiPr-amd; and in this step N₂H₄ replaces the grafted group's iPr-amd with NHNH₂, releasing HiPr-amd", "what_changes": "the central atom M", "here": "Co"}, {"series": "on α-cristobalite SiO₂(101) with 4.9 single silanols per nm²: first CoL₂ binds at O–H and loses L as HL; and in this step N₂H₄ replaces the grafted group's L with NHNH₂, releasing HL", "what_changes": "the ligand L", "here": "iPr-amd"}, {"series": "on α-cristobalite SiO₂(101) with 4.9 single silanols per nm²: first Co(iPr-amd)₂ binds at O–H and loses iPr-amd as HiPr-amd; and in this step HY replaces the grafted group's iPr-amd with Y, releasing HiPr-amd", "what_changes": "the molecule HY", "here": "N₂H₄"}], "method": {"slab": "The slab was cut from the bulk crystal, with two sheets of tetrahedra. Its lowest layers are held at the bulk's places, and their cut bonds are capped with H. Its top was annealed with the learned potential PET-MAD-S 1.6, and r²SCAN+rVV10 then chose among several forms. The cell has r²SCAN+rVV10's own lattice constants. For this record DFT relaxed all but the 40 held atoms of the slab's 139 (CoSi₃₂C₈H₃₂N₂O₆₄), in a periodic cell of 12.86 by 12.86 Å at 99° (1.63 nm²) that is 27.5 Å high.", "dft": "Plane-wave PAW DFT in our DFT code, with a cutoff of 540 eV (around which the plane waves fade out), the Γ point alone, Gaussian smearing of 0.01 eV and a dipole correction. Each gas is one molecule in a box, at the same cutoff. Structures were converged on r²SCAN+rVV10's own forces, to 0.03 eV/Å unless a doubt says otherwise, by our optimiser, in which a learned potential only chooses the next point. Each energy is then a single point with a search for lower electronic states, magnetic ones included. The values in HSE06-D3(BJ), rev-vdW-DF2, RPBE and ωB97M-V are such single points on r²SCAN+rVV10's structures, and not those methods' own minima or saddles. RPBE has no dispersion term, so can put a state that dispersion binds, as it does a large adsorbed molecule, far too high.", "search": "Paths were searched with the potential PET-MAD (PET-MAD-S 1.6, learned from r²SCAN without spin), with D3(BJ) added. From 6 choices of reacting atoms it relaxed 336 poses with the bonds half made, tried to climb from 48 of them to saddles, and drove the bonds from 30 other starts, and found 52 paths, repeats included. The choices were of these sorts: at the grafted Co, with the molecule's hydrogen going straight to the iPr-amd; at the grafted Co, with the molecule's proton passed on by an OH bonded to one Si; at the grafted Co, with the molecule's proton passed on by an OH bonded to one Co and one Si. A second learned potential made 182 further searches for saddles and relaxed 200 poses of the adsorbed gas. The path that is given began as the second potential's proposal. 9 of the lowest paths were then tried in DFT. The record gives one that runs downhill from the gas if there is one, and otherwise the lowest, preferring those without side reactions. Each saddle has a negative curvature in DFT, and was followed down on both sides. A lower path, or another reaction altogether, may exist. Any barrier between the gas and the path's start wasn't searched for in DFT.", "zero_point_terms": "They are harmonic, from the vibrations of 17 atoms at and around the reacting bonds, with all the others held. Each is for r²SCAN+rVV10's own states, and needn't suit a method whose value is between others. None is given for a value whose free molecule isn't wholly among those atoms.", "warnings": "The optimiser's points go through the program's interface for dynamics, which can warn of a trajectory's energy whenever the search jumps to an unrelated structure. A real change of electronic state at a given structure shows against its single point, and is then listed as a doubt."}, "known_errors": ["This sort of step missed our check against measurements. Against 4 measured apparent activation energies, of silanes with silica's OH and of water with Al–CH₃, with zero-point terms added, r²SCAN+rVV10 was off by 0.27 eV on average (31% of their mean size), and too low in 2. On the same structures the error was 0.26 eV (30%) in HSE06-D3(BJ), 0.28 eV (33%) in rev-vdW-DF2, 0.48 eV (56%) in RPBE. Of 5 differences over 0.3 eV between those cases, r²SCAN+rVV10 had the right sign in 3, and was off by 0.45 eV (55%) on average. One reference was measured in supercritical CO₂, and one is our slope through two measured rates. No barrier of a metal precursor, or on a nitride, was checked. As a rough test of energies, one molecule's ligand exchanges in r²SCAN+rVV10 released this share of a whole cycle's measured heat, which includes the film's condensation: 72% for Al₂O₃.", "In 97 random steps of this kind, searched with one potential, a second search with twice the tries found a path more than 0.1 eV lower, or one with no barrier, in 16, where barriers averaged 0.9 eV. Three slower ones hadn't ended, and neither search can find a mechanism that wasn't among its routes.", "On our structures, mostly of non-metals, VASP's single points repeated 133 of r²SCAN+rVV10's barriers to 0.008 eV on average (1% of their mean size), and 159 reaction energies to 0.012 eV (1%). A finer k-mesh moved such values by under 0.01 eV on average (under 1%), and by 0.17 eV at most.", "Energies are electronic ones, extrapolated to no smearing, with no zero-point, thermal or entropy terms and no spin–orbit coupling. They hold for this slab and coverage, and the slab's size wasn't varied for this case."], "reacting_bonds": {"site_and_mechanism": "at the grafted Co, with the molecule's hydrogen going straight to the iPr-amd", "bonds_to_form": ["H142–N116", "Co112–N140"], "bonds_to_break": ["N140–H142"], "bonds_free_to_break_or_stay": ["Co112–N116", "Co112–N119"]}, "outcome": "One saddle was found on the path. The path's largest rise is from the path's start to the products apart.", "values": [{"quantity": "barrier", "definition": "The energy of the saddle less that of the path's start.", "eV": {"r²SCAN+rVV10": 0.4, "HSE06-D3(BJ)": 0.44, "rev-vdW-DF2": 0.32, "RPBE": 0.25, "ωB97M-V": 0.59}, "agreement": "The slab's 4 methods with dispersion span 0.27 eV, or 67% of r²SCAN+rVV10's value.", "zero_point_term_to_add_eV": {"r²SCAN+rVV10": -0.14}}, {"quantity": "saddle's energy from the gas", "definition": "The energy of the saddle less that of the reactants apart. It's negative where the saddle lies below the gas's level.", "eV": {"r²SCAN+rVV10": -0.82, "HSE06-D3(BJ)": -0.68, "rev-vdW-DF2": -0.74, "RPBE": -0.15, "ωB97M-V": -0.55}, "agreement": "The slab's 4 methods with dispersion agree on the sign, and span 0.27 eV, or 33% of r²SCAN+rVV10's value. RPBE, without dispersion, has the same sign as r²SCAN+rVV10.", "zero_point_term_to_add_eV": {"r²SCAN+rVV10": -0.04}}, {"quantity": "reverse barrier", "definition": "The energy of the saddle less that of the path's end.", "eV": {"r²SCAN+rVV10": 0.25, "HSE06-D3(BJ)": 0.23, "rev-vdW-DF2": 0.28, "RPBE": 0.21, "ωB97M-V": 0.31}, "agreement": "The slab's 4 methods with dispersion span 0.08 eV, or 32% of r²SCAN+rVV10's value.", "zero_point_term_to_add_eV": {"r²SCAN+rVV10": -0.13}}, {"quantity": "largest rise", "definition": "Each method's own largest rise from one state to a later one, between the reactants and the products, among the states that it calculated. In r²SCAN+rVV10 it's from the path's start to the products apart.", "eV": {"r²SCAN+rVV10": 1.94, "HSE06-D3(BJ)": 1.96, "rev-vdW-DF2": 1.61, "RPBE": 0.26, "ωB97M-V": 2.11}, "agreement": "The slab's 4 methods with dispersion span 0.50 eV, or 26% of r²SCAN+rVV10's value."}, {"quantity": "adsorption energy", "definition": "The energy of the path's start less that of the reactants apart. It's negative where the gas binds, before it reacts. Only places near the reacting sites were searched.", "eV": {"r²SCAN+rVV10": -1.21, "HSE06-D3(BJ)": -1.12, "rev-vdW-DF2": -1.06, "RPBE": -0.4, "ωB97M-V": -1.14}, "agreement": "The slab's 4 methods with dispersion agree on the sign, and span 0.15 eV, or 12% of r²SCAN+rVV10's value. RPBE, without dispersion, has the same sign as r²SCAN+rVV10.", "zero_point_term_to_add_eV": {"r²SCAN+rVV10": 0.1}}, {"quantity": "reaction energy", "definition": "The energy of the products apart less that of the reactants apart. It's negative where the step releases energy. The surface after was relaxed from this path's end, and may not be in its lowest form.", "eV": {"r²SCAN+rVV10": 0.72, "HSE06-D3(BJ)": 0.85, "rev-vdW-DF2": 0.56, "RPBE": -0.14, "ωB97M-V": 0.97}, "agreement": "The slab's 4 methods with dispersion agree on the sign, and span 0.41 eV, or 57% of r²SCAN+rVV10's value. RPBE, without dispersion, has the opposite sign to r²SCAN+rVV10."}, {"quantity": "reaction energy to the lowest product found", "definition": "The same equation's energy, to the lowest product of a separate search over sites and conformers, which a learned potential proposed and DFT relaxed. No path to that product was calculated. This case's series take this value. Its route or site, before it relaxed: at the grafted Co, with the molecule's proton passed on by an OH bonded to one Co and one Si. In it O104 is bonded to H142 and Si81; Co112 is bonded to N140 and O98; N140 is bonded to H143, N141 and Co112; H142 is bonded to O104. It's the lower of the two in r²SCAN+rVV10, but in RPBE the product of the plain reaction energy lies lower.", "eV": {"r²SCAN+rVV10": 0.56, "HSE06-D3(BJ)": 0.72, "rev-vdW-DF2": 0.47, "RPBE": -0.07, "ωB97M-V": 0.77}, "agreement": "The slab's 4 methods with dispersion agree on the sign, and span 0.30 eV, or 54% of r²SCAN+rVV10's value. RPBE, without dispersion, has the opposite sign to r²SCAN+rVV10."}, {"quantity": "reaction energy before anything leaves", "definition": "The energy of the path's end less that of the reactants apart.", "eV": {"r²SCAN+rVV10": -1.07, "HSE06-D3(BJ)": -0.91, "rev-vdW-DF2": -1.01, "RPBE": -0.36, "ωB97M-V": -0.87}, "agreement": "The slab's 4 methods with dispersion agree on the sign, and span 0.20 eV, or 19% of r²SCAN+rVV10's value. RPBE, without dispersion, has the same sign as r²SCAN+rVV10.", "zero_point_term_to_add_eV": {"r²SCAN+rVV10": 0.08}}, {"quantity": "desorption energy of what leaves", "definition": "The energy of the products apart less that of the path's end. It includes the surface's relaxation afterwards, and no barrier to it was searched for.", "eV": {"r²SCAN+rVV10": 1.79, "HSE06-D3(BJ)": 1.75, "rev-vdW-DF2": 1.57, "RPBE": 0.22, "ωB97M-V": 1.83}, "agreement": "The slab's 4 methods with dispersion agree on the sign, and span 0.26 eV, or 15% of r²SCAN+rVV10's value. RPBE, without dispersion, has the same sign as r²SCAN+rVV10."}], "rate_constants": {"about": "log₁₀ of rates in s⁻¹ over one saddle at one site, by harmonic transition-state theory. Each takes its method's energies, and r²SCAN+rVV10's quantum vibrations of the atoms that the zero-point terms cover, with those under 50 cm⁻¹ raised to that. The spread is that of the methods with dispersion. It isn't the whole error, since tunnelling, other paths, anharmonic motion and the other atoms' entropy are left out. None is given where a barrier is too low for the theory, or from a molecule that the method binds by under 3kT. They haven't been checked against measurements, and aren't rates of growth or etching.", "tables": [{"of": "From the path's start over the saddle. The molecule can desorb instead, so this doesn't rank gases by how readily they react. The products lie above this saddle, so the whole step can be far slower.", "rates": [{"celsius": 100, "log10_per_second": {"r²SCAN+rVV10": 9.1, "HSE06-D3(BJ)": 8.5, "rev-vdW-DF2": 10.1, "RPBE": 11.0, "ωB97M-V": 6.5}, "spread_in_decades": 3.6}, {"celsius": 200, "log10_per_second": {"r²SCAN+rVV10": 9.8, "HSE06-D3(BJ)": 9.4, "rev-vdW-DF2": 10.7, "RPBE": 11.4, "ωB97M-V": 7.8}, "spread_in_decades": 2.9}, {"celsius": 300, "log10_per_second": {"r²SCAN+rVV10": 10.3, "HSE06-D3(BJ)": 10.0, "rev-vdW-DF2": 11.0, "RPBE": 11.6, "ωB97M-V": 8.7}, "spread_in_decades": 2.3}, {"celsius": 400, "log10_per_second": {"r²SCAN+rVV10": 10.7, "HSE06-D3(BJ)": 10.4, "rev-vdW-DF2": 11.3, "RPBE": 11.8, "ωB97M-V": 9.3}, "spread_in_decades": 2.0}]}, {"of": "Backwards from the path's end over the saddle. The molecule can desorb instead, so this doesn't rank gases by how readily they react.", "rates": [{"celsius": 100, "log10_per_second": {"r²SCAN+rVV10": 11.1, "HSE06-D3(BJ)": 11.4, "rev-vdW-DF2": 10.7, "RPBE": 11.6, "ωB97M-V": 10.2}, "spread_in_decades": 1.2}, {"celsius": 200, "log10_per_second": {"r²SCAN+rVV10": 11.5, "HSE06-D3(BJ)": 11.8, "rev-vdW-DF2": 11.2, "RPBE": 11.9, "ωB97M-V": 10.8}, "spread_in_decades": 1.0}, {"celsius": 300, "log10_per_second": {"r²SCAN+rVV10": 11.8, "HSE06-D3(BJ)": 12.0, "rev-vdW-DF2": 11.6, "RPBE": 12.1, "ωB97M-V": 11.2}, "spread_in_decades": 0.8}, {"celsius": 400, "log10_per_second": {"r²SCAN+rVV10": 12.0, "HSE06-D3(BJ)": 12.2, "rev-vdW-DF2": 11.8, "RPBE": null, "ωB97M-V": 11.5}, "spread_in_decades": 0.7}]}]}, "states": {"about": "All of these are r²SCAN+rVV10's, unless a key names another method. An atom's number is its place in the cell, and a bonded neighbour is any atom within about 1.3 times the sum of the covalent radii, which at a saddle can be a mere contact. Energies count from the surface before the step, with any arriving gas far away. An imaginary wavenumber is from DFT's curvature along a direction that the optimiser's model gave, so its size is a lower limit. Stiff vibrations are the harmonic ones above 1300 cm⁻¹, of the atoms around the reacting bonds alone. Atoms' moments are Hirshfeld's. A slab's gap and edges are those of the whole thin slab at its k-points, surface states and underside included, so they aren't the material's own. Where a molecule has no bound empty level, its LUMO is a state of its box. The dipole is the whole cell's, and is positive where its positive end is on top.", "in_order": [{"state": "the surface before the step", "is": "a minimum", "lengths_Å": {"Co112–N116": 1.99, "Co112–N119": 2.04}, "stiff_vibrations_per_cm": [1303, 1315, 1353, 1440, 1513, 2965, 3027, 3665], "bonded_neighbours_Å": {"Co112": "O98 1.86, O104 2.14, N116 1.99, N119 2.04", "N116": "C117 1.32, C114 1.45, Co112 1.99", "N119": "C117 1.35, C120 1.47, Co112 2.04"}, "bader_charges_e": {"Co112": 1.29, "N116": -1.3, "N119": -1.27}, "moments_muB": {"cell": 3.0, "Co112": 2.62}, "gap_eV": {"r²SCAN+rVV10": 2.12, "HSE06-D3(BJ)": 4.24}, "band_edges_from_the_vacuum_eV": {"r²SCAN+rVV10": {"highest_filled": -4.57, "lowest_empty": -2.45}, "HSE06-D3(BJ)": {"highest_filled": -5.49, "lowest_empty": -1.25}}, "dipole_e_Å": 0.5}, {"state": "the arriving gas", "is": "a molecule of N₂H₄", "lengths_Å": {"N140–H142": 1.02}, "stiff_vibrations_per_cm": [1304, 1337, 1673, 1687, 3441, 3454, 3547, 3553], "bonded_neighbours_Å": {"N140": "H143 1.01, H142 1.02, N141 1.43", "H142": "N140 1.02"}, "bader_charges_e": {"N140": -0.69, "H142": 0.33}, "homo_lumo_gap_eV": {"r²SCAN+rVV10": 5.77, "HSE06-D3(BJ)": 6.32}}, {"state": "the path's start", "is": "a minimum", "energy_eV": -1.21, "lengths_Å": {"H142–N116": 2.44, "Co112–N140": 2.13, "N140–H142": 1.02, "Co112–N116": 2.19, "Co112–N119": 1.99}, "bonded_neighbours_Å": {"Co112": "O98 1.91, N119 1.99, N140 2.13, N116 2.19", "N116": "C117 1.31, C114 1.45, Co112 2.19", "N119": "C117 1.36, C120 1.46, Co112 1.99", "N140": "H143 1.02, H142 1.02, N141 1.44, Co112 2.13", "H142": "N140 1.02"}, "bader_charges_e": {"Co112": 1.3, "N116": -1.29, "N119": -1.27, "N140": -0.75, "H142": 0.4, "sum over the atoms from the gas": 0.12}, "moments_muB": {"cell": 3.0, "Co112": 2.63}, "gap_eV": {"r²SCAN+rVV10": 2.06, "HSE06-D3(BJ)": 4.37}, "dipole_e_Å": 0.92}, {"state": "the saddle", "is": "a saddle", "energy_eV": -0.82, "lengths_Å": {"H142–N116": 1.31, "Co112–N140": 1.99, "N140–H142": 1.29, "Co112–N116": 2.81, "Co112–N119": 1.96}, "angles_deg": {"N140–H142–N116": 163, "Co112–N116–H142": 51, "H142–N140–Co112": 83, "N116–Co112–N140": 62, "N119–Co112–N140": 101}, "imaginary_wavenumber_per_cm": 1068, "bonded_neighbours_Å": {"Co112": "O98 1.91, O104 2.09, N119 1.96, N140 1.99", "N116": "H142 1.31, C117 1.32, C114 1.45", "N119": "C117 1.34, C120 1.46, Co112 1.96", "N140": "H143 1.02, H142 1.29, N141 1.46, Co112 1.99", "H142": "N140 1.29, N116 1.31"}, "bader_charges_e": {"Co112": 1.28, "N116": -1.28, "N119": -1.26, "N140": -0.84, "H142": 0.51}, "moments_muB": {"cell": 3.0, "Co112": 2.6}, "gap_eV": {"r²SCAN+rVV10": 2.24, "HSE06-D3(BJ)": 4.33}, "dipole_e_Å": 0.64}, {"state": "the path's end", "is": "a minimum", "energy_eV": -1.07, "lengths_Å": {"H142–N116": 1.04, "Co112–N140": 1.92, "N140–H142": 1.92, "Co112–N116": 2.93, "Co112–N119": 2.02}, "bonded_neighbours_Å": {"Co112": "N140 1.92, N119 2.02, O98 1.95, O104 2.11", "N116": "H142 1.04, C117 1.35, C114 1.46", "N119": "C117 1.31, C120 1.47, Co112 2.02", "N140": "H143 1.02, N141 1.47, Co112 1.92", "H142": "N116 1.04"}, "bader_charges_e": {"Co112": 1.25, "N116": -1.26, "N119": -1.26, "N140": -0.83, "H142": 0.47}, "moments_muB": {"cell": 3.0, "Co112": 2.58, "N140": 0.13}, "gap_eV": {"r²SCAN+rVV10": 2.29, "HSE06-D3(BJ)": 4.09}, "dipole_e_Å": 0.81}, {"state": "the surface after the step", "is": "a minimum", "lengths_Å": {"Co112–N140": 1.82}, "stiff_vibrations_per_cm": [1414, 1645, 3399, 3462, 3488, 3655], "bonded_neighbours_Å": {"Co112": "N140 1.82, O98 1.87, O104 2.12", "N140": "H143 1.01, N141 1.44, Co112 1.82"}, "bader_charges_e": {"Co112": 1.21, "N140": -0.81}, "moments_muB": {"cell": 3.0, "Co112": 2.55, "N140": 0.21}, "gap_eV": {"r²SCAN+rVV10": 2.47, "HSE06-D3(BJ)": 4.12}, "band_edges_from_the_vacuum_eV": {"r²SCAN+rVV10": {"highest_filled": -5.09, "lowest_empty": -2.62}, "HSE06-D3(BJ)": {"highest_filled": -6.02, "lowest_empty": -1.9}}, "dipole_e_Å": 0.51}, {"state": "the leaving gas", "is": "a molecule of C₈H₁₈N₂", "lengths_Å": {"H142–N116": 1.01}, "stiff_vibrations_per_cm": [1349, 1366, 1513, 1669, 2943, 3055, 3608], "bonded_neighbours_Å": {"N116": "H142 1.01, C117 1.37, C114 1.46", "N119": "C117 1.28, C120 1.45", "H142": "N116 1.01"}, "bader_charges_e": {"N116": -1.21, "N119": -1.26, "H142": 0.38}, "homo_lumo_gap_eV": {"r²SCAN+rVV10": 4.92, "HSE06-D3(BJ)": 5.2}}]}, "structures": {"about": "Positions in Å of the reacting groups and the atoms that hold them, with the vacuum along +z. The slab is periodic in its plane, so two bonded atoms may be printed a cell apart. The minima and saddles are r²SCAN+rVV10's.", "the path's start": "O98 1.53 11.02 13.87; O104 4.76 11.43 14.16; Co112 2.78 11.65 15.18; C113 -0.27 10.10 16.91; C114 -0.15 11.62 16.99; C115 -1.13 12.28 16.02; N116 1.21 11.99 16.67; C117 1.69 13.20 16.85; C118 1.08 14.27 17.70; N119 2.80 13.42 16.10; C120 3.76 14.46 16.47; C121 4.69 14.75 15.31; C122 4.56 14.05 17.70; H123 -0.02 9.78 15.89; H124 -1.29 9.78 17.14; H125 0.40 9.61 17.62; H126 -0.41 11.93 18.02; H127 -2.15 11.95 16.18; H128 -1.10 13.37 16.13; H129 -0.84 12.04 14.99; H130 0.76 15.10 17.06; H131 0.22 13.90 18.25; H132 1.80 14.67 18.41; H133 3.20 15.39 16.70; H134 5.35 15.59 15.54; H135 5.33 13.88 15.12; H136 4.15 14.99 14.40; H137 5.25 14.84 18.00; H138 3.91 13.83 18.55; H139 5.14 13.16 17.48; N140 3.10 9.77 16.12; N141 2.71 8.69 15.25; H142 2.44 9.89 16.89; H143 4.01 9.54 16.51; H144 2.03 9.10 14.61; H145 2.26 7.94 15.77", "the saddle": "O98 1.51 11.44 13.71; O104 4.78 11.36 14.11; Co112 2.89 11.33 15.03; C113 -0.51 9.04 17.30; C114 -0.53 10.55 17.12; C115 -1.41 10.94 15.93; N116 0.84 11.00 16.92; C117 1.22 12.27 16.97; C118 0.33 13.34 17.56; N119 2.41 12.59 16.46; C120 3.02 13.89 16.74; C121 4.06 14.22 15.69; C122 3.67 13.88 18.13; H123 -0.15 8.55 16.39; H124 -1.52 8.66 17.50; H125 0.14 8.75 18.12; H126 -0.96 10.99 18.03; H127 -2.44 10.59 16.07; H128 -1.44 12.02 15.77; H129 -1.01 10.48 15.01; H130 0.10 14.08 16.79; H131 -0.60 12.94 17.94; H132 0.84 13.87 18.36; H133 2.25 14.68 16.71; H134 4.50 15.20 15.87; H135 4.87 13.48 15.71; H136 3.62 14.24 14.69; H137 4.09 14.86 18.36; H138 2.95 13.62 18.91; H139 4.47 13.14 18.15; N140 2.80 9.60 16.02; N141 2.67 8.37 15.27; H142 1.76 10.14 16.55; H143 3.56 9.46 16.68; H144 1.95 8.54 14.57; H145 2.29 7.64 15.87", "the path's end": "O98 1.49 11.44 13.76; O104 4.77 11.31 14.09; Co112 2.91 11.23 15.08; C113 -0.95 9.56 16.97; C114 -0.79 11.07 16.94; C115 -1.47 11.67 15.72; N116 0.65 11.35 16.94; C117 1.23 12.56 16.91; C118 0.48 13.72 17.50; N119 2.43 12.68 16.40; C120 3.20 13.90 16.66; C121 4.22 14.15 15.56; C122 3.90 13.78 18.02; H123 -0.55 9.12 16.05; H124 -2.01 9.30 17.04; H125 -0.43 9.11 17.81; H126 -1.23 11.48 17.85; H127 -2.53 11.41 15.69; H128 -1.41 12.76 15.71; H129 -0.99 11.31 14.81; H130 0.35 14.50 16.74; H131 -0.49 13.42 17.88; H132 1.04 14.16 18.32; H133 2.52 14.76 16.68; H134 4.74 15.10 15.74; H135 4.98 13.36 15.55; H136 3.74 14.21 14.59; H137 4.47 14.69 18.24; H138 3.20 13.61 18.83; H139 4.60 12.94 18.00; N140 2.79 9.57 16.03; N141 2.81 8.33 15.26; H142 1.26 10.57 16.63; H143 3.50 9.45 16.74; H144 2.02 8.39 14.62; H145 2.57 7.55 15.88"}, "run_times": ["search for the lowest product with the learned potential PET-MAD and D3(BJ), 2 runs (145 to 167 atoms): 934 to 1,421 s each on 16 vCPUs (AMD EPYC).", "first guesses at the step's saddles with the learned potential PET-MAD and D3(BJ), 3 runs (145 to 167 atoms): 643 to 1,079 s each on 16 vCPUs (AMD EPYC).", "relaxations with a learned potential, and not DFT, 4 runs (117 to 145 atoms): 43 to 90 s each on one shared H100.", "checks of the proposed structures with the learned potential PET-MAD and D3(BJ), 4 runs (145 to 167 atoms): 217 to 1,058 s each on 8 vCPUs (AMD EPYC, Intel Xeon).", "r²SCAN+rVV10 relaxation in our DFT code, with the learned potential PET-MAD choosing the steps, 28 runs (112 to 145 atoms): 32 to 2,224 s each on 16 vCPUs (AMD EPYC, Intel Xeon).", "r²SCAN+rVV10 single point in our DFT code, with a search for lower electronic states, 31 runs (112 to 145 atoms): 43 to 1,122 s each on 16 vCPUs (AMD EPYC, AMD EPYC 9755, Intel Xeon, Intel Xeon 6975P-C, Intel Xeon Platinum 8375C).", "r²SCAN+rVV10 relaxation of a molecule in our DFT code, with the learned potential PET-MAD choosing the steps, 2 runs (55 atoms): 371 to 1,177 s each on 16 vCPUs (AMD EPYC).", "r²SCAN+rVV10 single point of a molecule in our DFT code, with a search for lower electronic states (55 atoms): 146 s on 16 vCPUs (Intel Xeon).", "search for the step's paths with the learned potential PET-MAD and D3(BJ), 2 runs (145 atoms): 12,300 to 14,191 s each on 16 vCPUs (AMD EPYC).", "searches for saddles and their ends with a learned potential, and not DFT, 6 runs (145 atoms): 26 to 480 s each on one shared H100.", "turning groups about their bonds, with no energies, 2 runs: 2 s each on 4 vCPUs (AMD EPYC, Intel Xeon).", "r²SCAN+rVV10 relaxation of a molecule in our DFT code, with the learned potential PET-MAD choosing the steps, 5 runs (6 to 28 atoms): 19 to 98 s each on 8 vCPUs (AMD EPYC, Intel Xeon).", "r²SCAN+rVV10 single point of a molecule in our DFT code, with a search for lower electronic states, 5 runs (6 to 28 atoms): 15 to 90 s each on 8 vCPUs (AMD EPYC, Intel Xeon).", "r²SCAN+rVV10 search for saddles and their ends in our DFT code, with the learned potential PET-MAD choosing the steps, 2 runs (145 atoms): 9,138 to 28,592 s each on 16 vCPUs (AMD EPYC, Intel Xeon).", "rev-vdW-DF2 single point in our DFT code, with a search for lower electronic states, 6 runs (117 to 145 atoms): 74 to 371 s each on 16 vCPUs (AMD EPYC, Intel Xeon).", "RPBE single point in our DFT code, with a search for lower electronic states, 6 runs (117 to 145 atoms): 72 to 148 s each on 16 vCPUs (AMD EPYC, AMD EPYC 9755, Intel Xeon, Intel Xeon 6975P-C).", "HSE06-D3(BJ) single point in our DFT code, with a search for lower electronic states, 6 runs (117 to 145 atoms): 21 to 40 s each on one H100.", "ωB97M-V single point in our DFT code, with a search for lower electronic states, 6 runs (117 to 145 atoms): 55 to 72 s each on one H100.", "rev-vdW-DF2 single point of a molecule in our DFT code, with a search for lower electronic states, 3 runs (6 to 28 atoms): 17 to 62 s each on 8 vCPUs (AMD EPYC, Intel Xeon).", "RPBE single point of a molecule in our DFT code, with a search for lower electronic states, 3 runs (6 to 28 atoms): 12 to 24 s each on 8 vCPUs (AMD EPYC, Intel Xeon).", "HSE06-D3(BJ) single point of a molecule in our DFT code, with a search for lower electronic states (6 atoms): 21 s on 8 vCPUs (AMD EPYC).", "ωB97M-V single point of a molecule in our DFT code, with a search for lower electronic states (6 atoms): 62 s on 8 vCPUs (AMD EPYC).", "HSE06-D3(BJ) single point of a molecule in our DFT code, with a search for lower electronic states, 2 runs (28 atoms): 11 to 18 s each on one H100.", "ωB97M-V single point of a molecule in our DFT code, with a search for lower electronic states, 2 runs (28 atoms): 17 s each on one H100.", "r²SCAN+rVV10 force constants by finite differences in our DFT code, 8 runs (117 to 145 atoms): 972 to 3,136 s each on 16 vCPUs (AMD EPYC, Intel Xeon, Intel Xeon 6975P-C).", "r²SCAN+rVV10 force constants by finite differences in our DFT code, 3 runs (6 to 28 atoms): 100 to 804 s each on 8 vCPUs (AMD EPYC, AMD EPYC 9755, Intel Xeon).", "rev-vdW-DF2 single points on 4 structures in our DFT code, with a search for lower electronic states (145 atoms): 852 s on 16 vCPUs (Intel Xeon).", "RPBE single points on 4 structures in our DFT code, with a search for lower electronic states (145 atoms): 614 s on 16 vCPUs (Intel Xeon).", "HSE06-D3(BJ) single points on 4 structures in our DFT code, with a search for lower electronic states (145 atoms): 86 s on one H100.", "ωB97M-V single points on 4 structures in our DFT code, with a search for lower electronic states (145 atoms): 237 s on one H100."]}